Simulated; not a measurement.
{"formula": "LiPa5Se8", "space_group": "I-4", "property": "orbital make-up of the electronic states", "method": {"name": "r²SCAN, with Löwdin's projections of the states", "program": "our DFT code", "known_error": "In our tests on 61 crystals, our DFT code and VASP agreed within 0.05 eV on a centre and 1 point on a share nine times in ten, but another choice of orbitals often changes a share by 10 to 60% of itself, and typically moves a centre by 0.1 eV, or by 0.3 for an early metal's d and 0.7 for a metal's p."}, "notes": ["Our DFT code projects the states on free atoms' orbitals, made orthogonal by Löwdin's method, and our own script averages over energy, so counts and shares are approximate.", "A shell's centre is the mean energy of the middle 80% of its filled states, over all its element's atoms, and its marks are the means around their 10% and 90% points. Its count includes its share of the bonds, so a formally empty shell has one too.", "Energies are from the Fermi level, and states are counted down to −12 eV, or −17 for Pa 6d and Se 4p. A shell may have gaps between its marks, so its centre is a mean and needn't be a level. Weight in a distant band can pull a mark far out, and the centre too.", "In reality the 5f states of Pa are much changed by spin–orbit coupling and by correlation, which are left out, so their figures are only a rough guide.", "Densities of states are of both spins, and are converged to about 5%, except beside narrow peaks and in dips. Those at the Fermi level are averaged over about 0.1 eV, so beside a steep edge they take in its tail.", "The rest of the states lies in shells that aren't named, such as most elements' outer s, or in no orbital, as between the atoms. Most metals' empty p shells aren't projected on, so their neighbours' counts and shares take in part of that weight.", "The d shell of Pa is wide enough to take in part of the neighbours' states, so its weight in the filled states and at the Fermi level can be too high.", "These states are calculated without spin–orbit coupling, which would split Se 4p.", "The remaining notes are on the crystal's structure and ground state.", "Few compounds of Pa have been made, so a missing competing phase is likelier than usual.", "A partly filled 5f shell has several states in r²SCAN, and a calculation can end in one that is up to 0.1 eV per atom above the lowest, with another gap and another ranking of the magnetic orders.", "r²SCAN puts the filled 5f levels of protactinium too high and the empty ones too low, which can close a gap, and then makes its magnetic order unreliable.", "r²SCAN can give a metal moments that are too large, or that the real one lacks, and can choose the wrong order."], "caution": "The crystal's structure or ground state is in some doubt; see the notes after the results.", "values": {"filled_shells": {"Pa 6d": {"electrons_per_atom": 2.5, "centre_eV": null, "lower_mark_eV": null, "upper_mark_eV": -0.9}, "Pa 5f": {"electrons_per_atom": 2.0, "centre_eV": -1.0, "lower_mark_eV": -4.1, "upper_mark_eV": -0.1}, "Se 4p": {"electrons_per_atom": 4.3, "centre_eV": -4.39, "lower_mark_eV": -6.0, "upper_mark_eV": -2.9}}, "states_at_the_fermi_level_per_eV_per_atom": 0.5, "mean_states_per_eV_per_atom_in_ranges_from_the_fermi_level": {"−1.5 to 0 eV": 0.48, "−0.3 to 0 eV": 0.78, "0 to 0.3 eV": 0.86, "0 to 1.5 eV": 2.02}, "shares_at_the_fermi_level_percent": {"Pa 5f": 77, "Pa 6d": 17, "Se 4p": 3, "the rest": 3}, "states_at_the_fermi_level_per_eV_per_atom_of_its_element": {"Pa 6d": 0.23, "Pa 5f": 1.08, "Se 4p": 0.029}}, "structure": {"cell": {"a": 8.611, "c": 8.981}, "sites": [["Li", "2a", 0, 0, 0], ["Pa", "2c", 0, 0.5, 0.25], ["Pa", "8g", 0.1157, 0.2586, 0.6333], ["Se", "8g", 0.0745, 0.3115, 0.9602], ["Se", "8g", 0.0752, 0.18, 0.3137]], "relaxed_in": "r²SCAN", "starting_structure": "a calculated one from the Alexandria database"}, "ground_state": {"method": "r²SCAN", "program": "our DFT code", "energy_above_hull_meV_per_atom": 64, "magnetic_order": "ferromagnetic"}, "notes_on_the_results": {"notes": ["Part of Pa 6d lies far down, among the s bands, which pull its lower mark down to −13.0 eV, and can pull its centre too, which comes out at −4.98 eV, so neither is given as a value.", "Within 1.5 eV of the Fermi level the density of states, per eV and atom and averaged over about 0.1 eV, is highest (3.25) at the upper end of that range. Unaveraged, it is under 0.002, as in a gap or a very light band, from about −2.22 to −1.42 eV.", "The remaining notes are on the crystal's structure and ground state.", "The ground state's moments on protactinium are the spins alone, without the orbital moments that spin–orbit coupling brings. The real moments on protactinium, and their order, may be quite different, or they may vanish.", "Spin–orbit coupling takes the ground state's density of states at the Fermi level from 0.50 to 0.95 per eV per atom. So large a change may come from a sharp peak, and is then unreliable."]}, "run_times": {"this_property": ["Our DFT code, r²SCAN single point with density of states (14 atoms, 6×6×6 k-mesh, 11×11×11 k-mesh for the density of states, spin-polarised): 11 min on 16 vCPUs (Intel Xeon)."]}}